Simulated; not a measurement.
{"formula": "BaSn2O3", "space_group": "C2/c", "property": "point defect", "of": {"defect": "Sn on Ba's site"}, "method": {"name": "HSE06 supercell at one k-point, with the atoms held where r²SCAN left them after a search in PBEsol, and corrected for its size", "program": "VASP 6.6.1, with our DFT code for the band gap and the permittivities, and pydefect 0.10.1 for the correction"}, "notes": ["Charges from +2 to 0 were calculated, in a supercell of 48 atoms whose images lie 10.2 Å apart. There, at one mean-value k-point, away from Γ, VASP relaxed ten defect structures with PBEsol, and then, with r²SCAN, the best at each charge that the defect held. A relaxation stops, often at its first step in the second functional, once it is predicted to gain under 4 meV more in the first or 8 meV in the second, and that gain is counted. One that runs out of steps may have up to 50 meV left. The size correction (after Kumagai and Oba) uses a static permittivity of 11 to 32 by axis.", "VASP then ran HSE06 on one of the defect's structures and on the perfect cell, with the atoms held. Those are the states that were stable in r²SCAN or might become so, and the hybrid hasn't tested any other charge. The valence-band top is the perfect cell's highest level, moved by r²SCAN's step from its k-point to the true top, and the gap of 1.7 eV is HSE06's by our DFT code. These values leave out spin–orbit coupling, which hardly changes the ground state's gap.", "Only the nearest neighbours are listed, so longer bonds may be left out.", "The remaining notes are on the crystal's structure and ground state.", "The gap in r²SCAN is typically 20 to 30% too narrow, by our tests."], "caution": "Some of these results are doubtful; see the notes after them.", "structure": {"cell": {"a": 5.69, "b": 10.822, "c": 8.15, "beta": 90.79}, "sites": [["Ba", "4e", 0, 0.0126, 0.25], ["Sn", "8f", 0.0063, 0.3238, 0.5065], ["O", "4e", 0, 0.6283, 0.25], ["O", "8f", 0.1341, 0.1419, 0.5191]], "relaxed_in": "r²SCAN", "starting_structure": "a calculated one from the Open Quantum Materials Database"}, "values": {"host_band_gap_eV": 1.73, "stable_charges": [0], "further_charges_may_be_stable": true, "transition_levels": []}, "ground_state": {"method": "r²SCAN", "program": "our DFT code", "energy_above_hull_meV_per_atom": 83, "magnetic_order": "none"}, "notes_on_the_results": {"notes": ["The defect is neutral at every Fermi level, with no level found in the gap. No positive state was found to be stable in the gap. No negative state was found to be stable in the gap.", "Counting from the valence-band top, the study from r²SCAN's energies, in the same gap, has no level in the gap.", "At a charge of 0, it has 3 O at 2.20 to 2.28 Å, where Ba had 6 O at 2.64 to 3.11 Å (of which 3 O are now 2.99 to 3.76 Å away), and lies 0.4 Å off the site.", "No run was made at a negative charge, since the search stops where PBEsol shows no level of the defect's own for more electrons, so such a state isn't ruled out.", "The remaining notes are on the crystal's structure and ground state.", "The crystal's relaxation began in space group P-1 with 12 atoms in the primitive cell, and ended within 0.03 Å of the higher symmetry of space group C2/c."], "on_the_method": {"known_error": "This sort of defect wasn't checked systematically, but donors' levels deeper than 0.1 eV were 0.3 eV from measured ones on average, and anion vacancies' 0.5 eV."}}, "run_times": {"this_property": ["Our DFT code, r²SCAN single point (12 atoms, 48 k-points): 12 s on 4 vCPUs (AMD EPYC).", "Our DFT code, r²SCAN single point (12 atoms, 168 k-points): 12 s on 16 vCPUs (AMD EPYC).", "Our DFT code, HSE06 single point with band energies (12 atoms, 75 k-points, bands at 6 k-points): 6.8 min on 16 vCPUs (AMD EPYC).", "Our DFT code, r²SCAN single point with band energies (12 atoms, 80 k-points, bands at 4 k-points): 19 s on 4 vCPUs (AMD EPYC).", "Our DFT code, r²SCAN DFPT Γ-point phonons, permittivity and Born charges with their ground state (12 atoms, 75 k-points, further k-points of its own for the field's response): 69 s on 16 vCPUs (AMD EPYC).", "Our DFT code, r²SCAN DFPT Γ-point phonons with their ground state (12 atoms, 252 k-points): 1.8 min on 16 vCPUs (AMD EPYC).", "pydefect, finite-size charge corrections, 5 runs: 2 s each on 4 vCPUs (AMD EPYC), summing to 10 s.", "Its runs, timed or not, include those on the perfect crystal, and the semilocal search for the defect's structures."]}}